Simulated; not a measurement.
{"formula": "La8Ge3SbTe4", "space_group": "R-3m", "property": "Bader charges", "method": {"name": "r²SCAN+rVV10, with Bader's analysis of the density", "program": "our DFT code", "known_error": "In our tests on over 100 crystals, our DFT code's and VASP's mean charges of an element differed by 0.01 e in the median, and by about 0.3 e at most, in perchlorates, where our DFT code's match a calculation with all the electrons."}, "notes": ["A Bader charge is not an oxidation state: in a salt it's usually smaller, and in an alloy it also counts how the atoms share the space.", "Our own script averages the atoms' charges, and gives any maximum of the density on a bond between two like atoms of a non-metal or metalloid to those atoms.", "Electrons between the atoms, as in an electride, count as an atom's unless the density has a maximum there.", "The values leave out spin–orbit coupling."], "values": {"mean_charges_e": {"La": 1.57, "Ge": -1.88, "Sb": -1.65, "Te": -1.32}, "mean_basin_volumes_Å3": {"La": 24.4, "Ge": 38.4, "Sb": 42.7, "Te": 43.7}}, "structure": {"cell": {"a": 9.033, "c": 22.419}, "sites": [["La", "6c", 0, 0, 0.2416], ["La", "18h", 0.1619, 0.8381, 0.0904], ["Ge", "9d", 0.5, 0, 0.5], ["Sb", "3b", 0, 0, 0.5], ["Te", "3a", 0, 0, 0], ["Te", "9e", 0.5, 0, 0]], "relaxed_in": "r²SCAN+rVV10", "starting_structure": "a calculated one from the Alexandria database"}, "ground_state": {"method": "r²SCAN+rVV10", "program": "our DFT code", "energy_above_hull_meV_per_atom": 0, "magnetic_order": "none"}, "run_times": {"this_property": ["Our DFT code, r²SCAN+rVV10 single point with Bader charges (16 atoms, 432 k-points): 35 s on 16 vCPUs (AMD EPYC)."]}}